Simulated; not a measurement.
{"formula": "FePd3", "space_group": "Pm-3m", "property": "phonon spectrum", "method": {"name": "harmonic phonons by finite displacements in r²SCAN", "program": "The DFT code for the forces and phonopy 4.13 for the interpolation, with our own scripts for the force constants and sums", "known_error": "In our tests on crystals that r²SCAN makes magnetic metals, the highest optical frequency at Γ, without any longitudinal shift, was typically 4% from the measured one and at worst 19% (12 crystals), but it gave a stable ferromagnet (hcp Co) a large imaginary mode in two programs."}, "notes": ["The force constants are from frozen waves at 4 distinct wavevectors, on a superlattice that is at least 7 Å across.", "The electrons are smeared by 0.15 eV, which weakens any anomaly that comes from the Fermi surface.", "On a superlattice under 10 Å across the displacements may be off by 5% or more, since it has few of the long waves on which they rest.", "The sums over the modes are given whether or not the crystal survives to each temperature, and leave out anharmonicity, thermal expansion, the electrons' part and the spins' part.", "The k-points can move a metal's low modes far: in our tests a denser mesh raised one by half in one metal, and made a large imaginary one real in another.", "An instability that the Fermi surface causes between the calculated wavevectors could be missed, as could a weak one to a uniform strain.", "The Debye temperature is that of a Debye spectrum with the same mean frequency, and can lie far from the usual one, which rests on the sound waves.", "The dispersion's lines are in the reciprocal axes of the conventional cell, and run from Γ up to the wave that doubles the primitive cell. A point with * is interpolated, which is least sure for the lowest branches, and can make a real mode imaginary. On a superlattice under 10 Å across, a low mode with * can be off by half or more, as one was in our test of HfVGe.", "The remaining notes are on the crystal's structure and ground state.", "r²SCAN puts the magnetic metals Cr, Fe and Co too low in energy beside many of their compounds, so one that has been made can seem unstable, most of all where that element is among its competing phases.", "r²SCAN can give a metal moments that are too large, or that the real one lacks, and can choose the wrong order."], "structure": {"cell": {"a": 3.861}, "sites": [["Fe", "1a", 0, 0, 0], ["Pd", "3c", 0, 0.5, 0.5]], "relaxed_in": "r²SCAN", "starting_structure": "a calculated one from the Materials Project"}, "values": {"has_imaginary_modes": false, "highest_frequency_cm-1": 256, "optical_frequencies_at_gamma_cm-1": [131, 131, 131, 147, 147, 147, 218, 218, 218], "frequencies_at_zone_boundary_cm-1": {"M": [35, 127, 127, 127, 134, 134, 171, 176, 176, 181, 198, 224], "R": [35, 35, 35, 121, 121, 121, 123, 123, 202, 202, 202, 256], "X": [97, 97, 123, 123, 130, 152, 163, 163, 182, 198, 204, 204]}, "dispersion_cm-1": {"(ζ, 0, 0)": {"ζ = 0": [0, 0, 0, 131, 131, 131, 147, 147, 147, 218, 218, 218], "ζ = 1/8*": [33, 33, 52, 131, 131, 131, 149, 149, 154, 216, 216, 216], "ζ = 1/4*": [63, 63, 98, 130, 130, 131, 154, 154, 170, 209, 212, 212], "ζ = 3/8*": [86, 86, 127, 127, 130, 134, 160, 160, 183, 200, 207, 207], "ζ = 1/2": [97, 97, 123, 123, 130, 152, 163, 163, 182, 198, 204, 204]}, "(ζ, ζ, 0)": {"ζ = 0": [0, 0, 0, 131, 131, 131, 147, 147, 147, 218, 218, 218], "ζ = 1/8*": [41, 47, 73, 126, 132, 136, 150, 154, 156, 210, 215, 219], "ζ = 1/4*": [66, 87, 112, 122, 133, 152, 159, 162, 173, 192, 205, 220], "ζ = 3/8*": [56, 111, 119, 129, 133, 148, 167, 172, 180, 190, 190, 222], "ζ = 1/2": [35, 127, 127, 127, 134, 134, 171, 176, 176, 181, 198, 224]}, "(ζ, ζ, ζ)": {"ζ = 0": [0, 0, 0, 131, 131, 131, 147, 147, 147, 218, 218, 218], "ζ = 1/8*": [50, 50, 91, 121, 136, 136, 156, 156, 156, 208, 208, 221], "ζ = 1/4*": [71, 71, 93, 142, 142, 156, 162, 162, 163, 191, 191, 232], "ζ = 3/8*": [58, 58, 58, 133, 133, 136, 136, 138, 194, 197, 197, 248], "ζ = 1/2": [35, 35, 35, 121, 121, 121, 123, 123, 202, 202, 202, 256]}}, "density_of_states": {"bin_width_cm-1": 20, "percent_of_modes": [0, 1, 3, 7, 7, 7, 16, 16, 15, 16, 6, 5, 1]}, "mean_frequency_cm-1": 148, "mean_frequency_by_element_cm-1": {"Fe": 160, "Pd": 144}, "debye_temperature_of_the_mean_frequency_K": 284, "widest_gap_cm-1": 0, "zero_point_energy_meV_per_atom": 27.5, "vibrational_free_energy_meV_per_atom": {"50 K": 27, "100 K": 23, "200 K": 2, "298 K": -29, "600 K": -170, "1000 K": -416}, "vibrational_entropy_J_per_K_mol_atoms": {"50 K": 3.5, "100 K": 12.2, "200 K": 26.3, "298 K": 35.6, "600 K": 52.6, "1000 K": 65.2}, "isochoric_heat_capacity_J_per_K_mol_atoms": {"50 K": 7.8, "100 K": 17.2, "200 K": 22.5, "298 K": 23.8, "600 K": 24.7, "1000 K": 24.8}, "isochoric_specific_heat_at_298_K_J_per_g_K": 0.254, "mean_on_site_force_constant_N_per_m": {"Fe": 86, "Pd": 147}, "rms_displacement_along_one_axis_at_298_K_Å": {"Fe": 0.077, "Pd": 0.078}, "rms_displacement_along_one_axis_at_0_K_Å": {"Fe": 0.044, "Pd": 0.036}}, "ground_state": {"method": "r²SCAN", "program": "dft", "energy_above_hull_meV_per_atom": 2, "magnetic_order": "ferromagnetic"}, "notes_on_the_results": {"notes": ["The zone's boundary is listed only where a wave doubles the cell. The softest mode there has 100% of its kinetic energy on Pd. Pd moves furthest.", "The spectrum has no gap wider than 6 cm⁻¹.", "The forces are those of its calculated ferromagnetic order at 0 K."]}, "run_times": {"this_property": ["r²SCAN single point (4 atoms, 3,456 k-points, spin-polarised): 38 s on 4 vCPUs (AMD EPYC).", "r²SCAN single point, 6 runs (spin-polarised): from 1.9 min (4 atoms, 3,456 k-points) to 10 min (8 atoms, 1,728 k-points) on 16 vCPUs (AMD EPYC), summing to 26 min.", "phonopy, phonon spectrum and thermal properties from given force constants (4 atoms): 2 s on 4 vCPUs (AMD EPYC).", "phonopy, phonon density of states from given force constants (4 atoms): 2 s on 4 vCPUs (AMD EPYC).", "phonopy, phonon dispersion from given force constants (4 atoms): 1 s on 4 vCPUs (AMD EPYC).", "Together these used 7.1 vCPU-hours."]}}